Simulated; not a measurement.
{"formula": "La2Pd3Ga9", "space_group": "C2/c", "property": "relaxed structure and formation energy", "method": {"name": "r²SCAN", "program": "dft", "known_error": "On alloys and other crystals with few anions or none in our tests, it missed measured formation enthalpies by 0.05 eV per atom and volumes by 1.5% on average. Its competing phases and elements may have used any of our builds. Put on one zero, their energies agreed within 0.13 meV per atom in nine of ten, but about one magnetic run in fifty ended in another state."}, "notes": ["A learned potential took the relaxation's first steps, and DFT finished it. No distortion of lower symmetry was looked for, except any that an order of spins or orbitals brings, so the crystal may be unstable against one.", "The hull is built from a list of measured and predicted phases of these elements, in the same method. Most of those were relaxed by a learned potential and then loosely by DFT, which in a few left the potential's cell as it was.", "In our tests the cohesive energies of 22 transition metals missed by 0.4 eV per atom on average, and a compound carries its elements' errors in proportion.", "The states at the Fermi level are averaged over about 0.1 eV.", "A label such as Pd1 counts that element's sites, in the structure's order.", "The formation energy is relative to double hcp La, fcc Pd (ferromagnetic in r²SCAN, unlike the real metal; the moments lower that metal by about 10 meV per Pd atom) and α-Ga.", "Our list of phases has no other structure of this formula, so none was compared."], "structure": {"cell": {"a": 13.429, "b": 7.744, "c": 10.709, "beta": 114.27}, "sites": [["La", "8f", 0.1672, 0.0833, 0.2514], ["Pd", "4c", 0.25, 0.25, 0], ["Pd", "8f", 0.0848, 0.2473, 0.5017], ["Ga", "4e", 0, 0.3809, 0.25], ["Ga", "8f", 0.0585, 0.0907, 0.9256], ["Ga", "8f", 0.1004, 0.3183, 0.749], ["Ga", "8f", 0.1021, 0.4174, 0.0622], ["Ga", "8f", 0.2205, 0.4208, 0.4241]], "relaxed_in": "r²SCAN", "before_relaxation": {"source": "a calculated one from the Alexandria database", "space_group": "C2/c", "cell": {"a": 13.566, "b": 7.835, "c": 10.74, "beta": 114.54}, "sites": [["La", "8f", 0.1677, 0.0832, 0.2513], ["Pd", "4c", 0.25, 0.25, 0], ["Pd", "8f", 0.0846, 0.2464, 0.5007], ["Ga", "4e", 0, 0.3792, 0.25], ["Ga", "8f", 0.0579, 0.0879, 0.9239], ["Ga", "8f", 0.1014, 0.3185, 0.7485], ["Ga", "8f", 0.103, 0.4168, 0.0608], ["Ga", "8f", 0.2218, 0.4194, 0.4229]]}}, "values": {"formation_energy_eV_per_atom": -0.652, "energy_above_hull_meV_per_atom": 52, "cohesive_energy_eV_per_atom": 3.92, "band_gap_eV": 0.0, "states_at_fermi_level_per_eV_per_atom": 0.36, "unenhanced_sommerfeld_coefficient_mJ_per_K2_per_mol_of_atoms": 0.85, "density_g_per_cm3": 8.01, "volume_Å3_per_atom": 18.13, "magnetic_order": "none", "dimensions_of_bonding": 3, "is_polar": false, "nearest_neighbours_Å": {"Pd–Ga": 2.63, "La–Ga": 3.11}, "neighbours": {"La": "11 Ga at 3.11 to 3.23 Å and 6 Pd at 3.53 to 3.59 Å", "Pd1 and Pd2": "8 Ga at 2.63 to 2.73 Å and 4 La at 3.53 to 3.59 Å", "Ga1 and Ga3": "2 Pd at 2.63 to 2.67 Å, 6 Ga at 2.69 to 2.88 Å and 2 La at 3.21 to 3.23 Å", "Ga2 and Ga5": "3 Pd at 2.65 to 2.73 Å, 5 Ga at 2.78 to 3.04 Å and 3 La at 3.11 to 3.18 Å", "Ga4": "3 Pd (2 at 2.66 and 1 at 2.67 Å), 5 Ga at 2.82 to 2.88 Å and 2 La at 3.18 and 3.19 Å"}, "lowest_mixture_of_other_formulas": [{"formula": "LaPdGa3", "space_group": "Cmcm", "share_of_atoms": 0.476, "formation_energy_eV_per_atom": -0.816, "structure_is_by_analogy": true}, {"formula": "LaPdGa6", "space_group": "P4/mmm", "share_of_atoms": 0.381, "formation_energy_eV_per_atom": -0.581, "structure_is_from": "the Materials Project"}, {"formula": "PdGa", "space_group": "P2_13", "share_of_atoms": 0.143, "formation_energy_eV_per_atom": -0.656, "structure_is_from": "the Materials Project"}], "energy_above_that_mixture_meV_per_atom": 52}, "notes_on_the_results": {"notes": ["No lower state came from starting with parallel or opposed spins."]}, "run_times": {"relaxation_and_ground_state": ["The learned potential PET-MAD, first guess at the structure, which DFT may not use (28 atoms): 13 s on 4 vCPUs (AMD EPYC).", "r²SCAN single point, 11 runs: from 10 s (28 atoms, 18 k-points, spin-polarised) to 80 s (56 atoms, 36 k-points, spin-polarised, light settings) on 16 vCPUs, summing to 7.0 min.", "r²SCAN relaxation (28 atoms, 100 k-points, 5 steps): 39 s on 16 vCPUs (Intel Xeon).", "r²SCAN single point with band energies (28 atoms, 100 k-points, bands at 158 k-points): 55 s on 16 vCPUs (Intel Xeon).", "Together these used 2.3 vCPU-hours."]}}